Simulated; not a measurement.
{"property": "adsorption energy", "adsorbate": "CO", "adsorbate_name": "carbon monoxide", "adsorbate_formula": "CO", "surface": "bare amorphous InGaZnO₄", "series": ["Adsorption of light diatomic gases on bare amorphous InGaZnO₄, changing the molecule"], "definition": "The energy of the slab with one adsorbate, less those of the relaxed clean slab and the free adsorbate, so that a negative one means binding. It has no zero-point, thermal or spin–orbit term.", "method": "Plane-wave PAW DFT, with a dipole correction and Gaussian smearing of 0.01 eV, extrapolated to none. r²SCAN+rVV10 relaxed the slabs at a cutoff of 570 eV with the Γ point. rev-vdW-DF2, RPBE-D3, HSE06-D3 and ωB97M-V are self-consistent single points on those structures, at 510 eV (570 for ωB97M-V). D3 is the dftd3 library's, with zero damping for RPBE and Becke–Johnson damping for HSE06. The free adsorbate is in a box, at Γ. The DFT code's cutoffs are the middle of a smooth edge, and its single points have its search for lower electronic states. The slab's runs have no spin, and that with the adsorbate was tested for a magnetic state.", "slab": "The slab was cut from a glass that the learned potential PET-MAD-S 1.6 quenched from the melt, and that r²SCAN+rVV10 relaxed to zero stress. Its lower part is held, and carries three split water molecules. That potential placed the water, and annealed the slab, and r²SCAN+rVV10 then chose among several forms. Its cell has 51 O, 12 Zn, 12 In, 12 Ga and 6 H, and one adsorbate on one side, which is 0.86 per nm².", "search": "The learned potential PET-MAD with D3 proposed poses from 80 starts and 24 further moves. DFT took a few steps in 2 trials, and went on to relax 2. The search was for the whole molecule, and didn't look for its reactions, whose products may lie much lower. Starts were put in contact, so a barrier may lie between the gas and a structure here.", "known_errors": "Against 25 measured energies of small molecules on bare MgO, TiO₂ and ZnO, r²SCAN+rVV10 passed our check. It missed them by 0.12 eV on average (20% of their mean), always binding too strongly, and changes between like cases by 0.08 eV (23%). The other methods' errors in the energies were 9% in rev-vdW-DF2, 17% in RPBE-D3, 24% in HSE06-D3 and 19% in ωB97M-V. None of those faces was a glass, so this case counts as unchecked. In 76 adsorptions of molecules on silicon and, less often, its oxide and nitride, mostly weak ones, the mean differences from our values corrected to CCSD(T) were 8% (0.05 eV) for r²SCAN+rVV10, 10% for rev-vdW-DF2, 12% for ωB97M-V, 15% for RPBE-D3 and 17% for HSE06-D3. In 70 random cases, two searches that were at least as thorough as this one differed by over 0.05 eV in five (by up to 1.2 eV, or about 50%), and in a sixth only one of them found a minimum with the molecule whole. So a lower structure is missed in a few per cent or more. In 25 cases, 1.3 to 2 times the area moved the energy by 0.02 eV on average (1%), and 0.19 at most. In 27 cases on nine crystalline faces, a slab half as thick again moved it by 0.01 eV on average (1%) and 0.08 at most, but on rutile TiO₂(110) the thickness moved it by up to 0.3 eV (12%). ", "notes": ["This is one patch of 1.2 nm² of one glass, whose sites differ from each other and from other patches'."], "adsorption_energy_eV": {"r²SCAN+rVV10": -1.13, "rev-vdW-DF2": -1.07, "RPBE-D3": -0.9, "HSE06-D3": -1.15, "ωB97M-V": -0.7}, "agreement": "The 5 functionals agree on the sign. They span 0.45 eV, or 40% of r²SCAN+rVV10's value.", "in_r²SCAN+rVV10": {"geometry": {"about": "A bond here is a distance within 0.4 Å of the sum of two covalent radii, or 0.3 Å with H.", "binding": "Its C is bonded to 1 Ga and 1 O of the surface. Within the slab 1 Ga–O bond opened.", "bonds_to_the_surface": {"adsorbate C to surface O (which had bonds to 2 Ga)": {"ang": [1.34], "bond_index_ICOBI": [1.14]}, "adsorbate C to surface Ga (which had bonds to 4 O)": {"ang": [2.03], "bond_index_ICOBI": [0.71]}}, "height_of_its_lowest_C_over_the_outermost_O_ang": 0.06, "its_most_changed_bonds_free_and_adsorbed_ang": {"C–O": [[1.126, 1.197]]}, "largest_move_in_the_slab_but_for_H_ang": {"O": 0.91}, "shortest_distance_to_its_periodic_images_ang": 10.18}, "parts_of_the_energy_eV": {"straining_the_slab": 2.51, "straining_the_adsorbate": 0.26, "joining_the_two_in_those_shapes": -3.9}, "rVV10's_term_within_the_whole_eV": -0.09, "bader_charges_e": {"net_on_the_adsorbate's_atoms": 0.2, "at_its_closest_bonds_before_and_after": {"surface O (which had bonds to 2 Ga)": [-1.22, -1.2], "adsorbate C": [1.21, 1.38], "surface Ga (which had bonds to 4 O)": [1.89, 1.64]}}, "dipole_of_the_free_adsorbate_debye": 0.18, "shift_of_the_vacuum_level_on_adsorption_eV": 0.5, "vibrations": {"about": "Harmonic and unscaled. The slab is fixed but for atoms bonded to the adsorbate (unless 6.5 or more times as heavy as their partner), so some modes are partly the slab's. The zero-point change is with all of it fixed. The adsorbed list has only modes with over 12% of their kinetic energy on the adsorbate. Modes against the surface are rough, and those under 100 cm⁻¹ aren't listed.", "free_per_cm": [2196], "adsorbed_per_cm": [1760, 1063, 807, 531, 441, 321, 295, 277, 215, 161], "change_of_zero_point_energy_on_adsorption_eV": 0.11}, "other_relaxed_structures": [{"binding": "Its C is bonded to 1 Ga and 1 O of the surface; its O is bonded to 1 In and 1 Zn of the surface. Within the slab 1 Ga–O bond opened.", "closest_bonds": ["adsorbate C to surface O (which had bonds to 1 Ga and 2 In), 1.29 Å", "adsorbate C to surface Ga (which had bonds to 4 O), 2.02 Å"], "energy_from_the_same_zero_eV": -0.98}], "structure": {"about": "In Å, from the slab's nearest atom, with z along the outward normal.", "cell_ang": [[10.829, 0.0, 0.0], [0.318, 10.751, 0.0], [0.0, 0.0, 28.0]], "adsorbate": ["C -0.82 1.06 -0.09", "O -1.51 1.43 0.81"], "nearest_atoms_of_the_slab": ["O 0.00 0.00 0.00", "Ga -0.72 1.88 -1.94", "Ga 1.08 -0.44 -1.42", "O 0.61 0.72 -2.73", "O -1.80 1.37 -3.37", "O -0.07 3.55 -2.38", "O 2.93 -0.32 -1.09", "Zn -3.68 1.37 -3.20", "Zn 1.78 3.72 -2.15", "O 1.38 -2.25 -1.73"]}}, "orbital_levels_from_the_vacuum_eV": {"about": "A thin slab's edges differ from a thick crystal's, and may be those of either face. An empty level within 1.2 eV of the vacuum is left out.", "r²SCAN+rVV10": {"clean_slab_over_the_whole_zone": {"highest_filled": -7.22, "lowest_empty": -5.28}, "free_adsorbate": {"highest_filled": -9.43, "lowest_empty": -1.61}, "with_the_adsorbate_on_the_mesh": {"highest_filled": -6.86, "lowest_empty": -5.73, "shares_of_those_on_the_adsorbate": [0.59, 0.02]}}, "HSE06": {"clean_slab_over_the_whole_zone": {"highest_filled": -8.01, "lowest_empty": -4.99}, "free_adsorbate": {"highest_filled": -10.32}, "with_the_adsorbate_on_the_mesh": {"highest_filled": -7.46, "lowest_empty": -5.56, "shares_of_those_on_the_adsorbate": [0.6, 0.01]}}}, "runs_below": "They are those on the slab with its adsorbate, and any that ran out of memory. The references' had like inputs, and are left out with their warnings. The first steps were stopped after six on purpose, which the DFT code can call a failure.", "run_times": ["search for poses with the learned potential PET-MAD-S 1.6.0 and D3 (95 atoms): 675 s on 16 vCPUs (AMD EPYC).", "r²SCAN+rVV10 first steps from several poses in the DFT code (95 atoms): 144 s on 8 vCPUs (AMD EPYC).", "r²SCAN+rVV10 forces at displaced structures, for vibrations, in the DFT code (95 atoms): 693 s on 8 vCPUs (AMD EPYC).", "r²SCAN+rVV10 single point, 2 runs (95 atoms): 108 to 175 s each on 8 vCPUs (AMD EPYC).", "rev-vdW-DF2 and RPBE single points (95 atoms): 51 s on 8 vCPUs (AMD EPYC).", "HSE06 single point (95 atoms): 13 s on one H200.", "ωB97M-V single point (95 atoms): 18 s on one H200."]}